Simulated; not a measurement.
{"title": "HF breaking the Ge–Ge back bond of (*Ge)₃GeCl, on Ge(111), with one Cl on each top Ge atom", "sort": "cleavage of a back bond", "process": "chemical etching, by neutral molecules or atoms in a vacuum, with no ions, light or solvent", "equation": "(*Ge)₃GeCl + HF(g) → (*Ge)₂GeClF + *GeH", "notation": "A star marks an atom that is bound to the rest of the solid, a dot a dangling bond, and (g) one molecule or atom in the gas.", "surface": "Ge(111), with one Cl on each top Ge atom.", "molecules": ["HF, hydrogen fluoride"], "series": [{"series": "A molecule breaks one of a surface atom's bonds (the proton's relay: none; the surface: Ge(111), with one Cl on each top Ge atom; the site: 1; the bond: to *Ge (a back bond); the atom's end groups: Cl; the atom's bonds to the solid: 3)", "what_changes": "the etchant", "here": "HF"}, {"series": "A molecule breaks one of a surface atom's bonds (the etchant: HF; the proton's relay: none; the atom's end groups: Cl; the atom's bonds to the solid: 3; the kind of bond: one to the solid)", "what_changes": "the surface and its site, and where an atom has unlike bonds the one that breaks", "here": "Ge(111), with one Cl on each top Ge atom; site 1; (*Ge)₃GeCl; bond to *Ge (a back bond)"}, {"series": "A molecule breaks one of a surface atom's bonds (the etchant: HF; the proton's relay: none; the surface: Ge(111), with one Cl on each top Ge atom; the site: 1; the atom's end groups at first: Cl; the kind of bond: one to the solid; the earlier steps' gas: Cl₂)", "what_changes": "the number of earlier steps on that atom", "here": "0, (*Ge)₃GeCl, bond to *Ge (a back bond)"}], "method": {"slab": "The slab was cut from the bulk crystal, with 3 bilayers and an H-capped back. The lowest bilayer and its H are held. For this record DFT relaxed all but the 27 held atoms of the slab's 72 (Ge₅₄H₉Cl₉), in a periodic cell of 12.00 by 12.00 Å at 120° (1.25 nm²) that is 27.5 Å high. The cell's sides and the held atoms' places were set beforehand, with our DFT code, another plane-wave PAW code.", "dft": "Plane-wave PAW DFT in VASP 6.6.1, with a cutoff of 500 eV, a 2×2 mesh of k-points shifted from Γ by 0.5 and 0.5 of a step, Gaussian smearing of 0.01 eV and a dipole correction. Each gas is one molecule in a box, at the same cutoff. The PAW datasets are VASP's Cl_h, F_GW_new, Ge_GW, Ge_d and H_GW, whose projectors are applied in real space on slabs. Of an element's two, the one with the d shell as valence is for its atoms in the bonds that the search named, those that leave, those bound to N, O or F before the step, and a gas's. Structures were converged on r²SCAN+rVV10's own forces, to 0.03 eV/Å unless a doubt says otherwise, by our optimiser, in which a learned potential only chooses the next point. A few later relaxations took BFGS steps instead. Each energy is then a single point from a fresh start, with its total moment held at a whole number. Where a closed shell on a slab had orbitals that polarise easily, or a narrow gap, a start with opposed moments was tried too, and a triplet if that won, if the gap was narrow or, in r²SCAN+rVV10, if one atom had filled and empty levels close together. A molecule with a small gap was tried at other total moments. Other methods began from r²SCAN+rVV10's moments, and on a slab kept an open shell's total. The lowest state is given, and that search can miss a lower one. The values in HSE06-D3(BJ), rev-vdW-DF2 and RPBE are such single points on r²SCAN+rVV10's structures, and not those methods' own minima or saddles. RPBE has no dispersion term, so can put a state that dispersion binds, as it does a large adsorbed molecule, far too high. Short launches in RPBE start each run, seed its spins, and print the charges of r²SCAN+rVV10's orbitals, which they then hold still. Their energies and forces, of which VASP can warn, aren't used. HSE06's exact exchange is on VASP's coarser grid (PRECFOCK = Fast), which by an estimate puts about 1% of such cases off by 0.02 to 0.05 eV, or over 10% of a small value.", "search": "Paths were searched with the potential PET-MAD (PET-MAD-S 1.6, learned from r²SCAN without spin), with D3(BJ) added. From 3 choices of reacting atoms it relaxed 99 poses with the bonds half made, tried to climb from 7 of them to saddles, and drove the bonds from 10 other starts, and found 14 paths, repeats included. 5 of the lowest paths were then tried in DFT. The record gives one that runs downhill from the gas if there is one, and otherwise the lowest, preferring those without side reactions. Each saddle has a negative curvature in DFT, and was followed down on both sides. A lower path, or another reaction altogether, may exist. Any barrier between the gas and the path's start wasn't searched for in DFT. Beside those counts, a second search from 24 new starts, with another learned potential, offered DFT two further paths. The path that is given came from it. The lowest product was also sought by a second search, from new starts.", "clusters": "A value “on a cluster” is the slab's in HSE06-D3(BJ), plus the named method's less HSE06-D3(BJ)'s on H16ClFGe7, which is cut from each structure around the reacting atoms, with H on its 15 cut bonds. A gas is its own cluster. Those runs are PySCF's, all-electron and scalar-relativistic (X2C), with density fitting and no counterpoise correction. The functionals are in x2c-TZVPPall with added diffuse functions, and the VV10 and rVV10 terms are evaluated on densities that were converged without them. Whatever the cluster leaves out, such as most of a molecule's binding by dispersion, stays the hybrid's. As a test of the cut, the change from r²SCAN+rVV10 to HSE06-D3(BJ) in the barrier differs by 0.02 eV between cluster and slab, or 1% of that value. In six steps of deposition, ωB97M-V's values on a cluster lay a mean 0.07 eV (6%) from its values on the whole slab in our DFT code, mostly binding more, and 0.19 eV (25%) for one adsorption.", "zero_point_terms": "They are harmonic, from the vibrations of 10 atoms at and around the reacting bonds, with all the others held. DFT's are from central differences of 0.03 Å, which soften the turning of an X–H, so that a free H₂'s or HF's reads up to about 200i cm⁻¹. "}, "known_errors": ["Where 17 saddles from the same search were set against experiments, mostly for small molecules on silicon and metals, r²SCAN+rVV10's energy from the gas was off by 0.38 eV on average (70% of their mean size), and too low in 16. Against seven measured activation energies of eliminations from silanes, halodisilanes and germanes in the gas, r²SCAN+rVV10 with zero-point terms was off by 0.18 eV on average (8%), and missed our mark on the changes between like reactions (0.28 eV off, or about 100% of their mean size). On those molecules ωB97M-V (7%) and CCSD(T) (5%) met our marks. The highest step of one atom's removal didn't predict the measured activation energies of eight whole etches of Si and SiO₂, and missed our mark. Three of those, all by halogens or their atoms, had a stage for which no path to a stable product was found, and the other five were off by 0.8 eV on average (about 80%). These checks, and any counts of repeated searches, are from calculations in our DFT code, another code. The quickest 26 of 28 steps that were searched afresh in both codes had the same sort of outcome, though in one a search found only a part of the path. Their r²SCAN+rVV10 barriers and other energies differed by a mean 0.018 eV (under 2%), and by at most 0.05 eV but for two reaction energies (0.13 and 0.28 eV), whose searches probably found different products. The other 2 weren't compared.", "In a random 44 steps with a whole barrier, a harder search from another seed moved that by a mean 0.04 eV (3%), and lowered no highest saddle by over 0.05 eV, but in two it found only a barrier 0.3 or 0.5 eV (5 or 48%) higher. Of eight with a partial or stray path, it lowered one by 1.05 eV (75% of those barriers' mean). Of 11 with no barrier, it gave a saddle in one. ", "Energies are electronic ones, extrapolated to no smearing, with no zero-point, thermal or entropy terms and no spin–orbit coupling. They hold for this slab and coverage, and the slab's size wasn't varied for this case."], "reacting_bonds": {"mechanism_searched": "The reacting Ge atom gains F, and the Ge atom from which it parts gains H.", "site_and_mechanism": "directly", "bonds_to_form": ["Ge46–F73", "Ge40–H74"], "bonds_to_break": ["F73–H74", "Ge46–Ge40"]}, "outcome": "One saddle was found on the path.", "values": [{"quantity": "barrier", "definition": "The energy of the saddle less that of the path's start.", "eV": {"r²SCAN+rVV10": 2.31, "HSE06-D3(BJ)": 2.57, "rev-vdW-DF2": 2.26, "RPBE": 2.78, "ωB97M-V on a cluster": 2.58}, "agreement": "The slab's 3 methods with dispersion span 0.31 eV, or 13% of r²SCAN+rVV10's value.", "zero_point_term_to_add_eV": {"r²SCAN+rVV10": -0.09}}, {"quantity": "saddle's energy from the gas", "definition": "The energy of the saddle less that of the reactants apart. It's negative where the saddle lies below the gas's level.", "eV": {"r²SCAN+rVV10": 2.15, "HSE06-D3(BJ)": 2.43, "rev-vdW-DF2": 2.14, "RPBE": 2.81, "ωB97M-V on a cluster": 2.45}, "agreement": "The slab's 3 methods with dispersion agree on the sign, and span 0.29 eV, or 13% of r²SCAN+rVV10's value. RPBE, without dispersion, has the same sign as r²SCAN+rVV10.", "zero_point_term_to_add_eV": {"r²SCAN+rVV10": -0.06}}, {"quantity": "reverse barrier", "definition": "The energy of the saddle less that of the path's end.", "eV": {"r²SCAN+rVV10": 1.24, "HSE06-D3(BJ)": 1.28, "rev-vdW-DF2": 1.19, "RPBE": 1.31, "ωB97M-V on a cluster": 1.45}, "agreement": "The slab's 3 methods with dispersion span 0.09 eV, or 7% of r²SCAN+rVV10's value.", "zero_point_term_to_add_eV": {"r²SCAN+rVV10": -0.07}}, {"quantity": "adsorption energy", "definition": "The energy of the path's start less that of the reactants apart. It's negative where the gas binds, before it reacts. Only places near the reacting sites were searched.", "eV": {"r²SCAN+rVV10": -0.17, "HSE06-D3(BJ)": -0.13, "rev-vdW-DF2": -0.13, "RPBE": 0.02, "ωB97M-V on a cluster": -0.13}, "agreement": "The slab's 3 methods with dispersion agree on the sign, and span 0.04 eV, or 24% of r²SCAN+rVV10's value.", "zero_point_term_to_add_eV": {"r²SCAN+rVV10": 0.03}}, {"quantity": "reaction energy", "definition": "The energy of the path's end less that of the reactants apart. It's negative where the step releases energy. The product is the minimum in which this path ends, and may not be the lowest.", "eV": {"r²SCAN+rVV10": 0.91, "HSE06-D3(BJ)": 1.15, "rev-vdW-DF2": 0.94, "RPBE": 1.5, "ωB97M-V on a cluster": 0.99}, "agreement": "The slab's 3 methods with dispersion agree on the sign, and span 0.24 eV, or 26% of r²SCAN+rVV10's value. RPBE, without dispersion, has the same sign as r²SCAN+rVV10.", "zero_point_term_to_add_eV": {"r²SCAN+rVV10": 0.01}}, {"quantity": "reaction energy to the lowest product found", "definition": "The same equation's energy, to the lowest product found, which was built from another form of it by exchanging the places of unlike groups on one or two atoms, and relaxed by DFT. No path to that product was calculated. This case's series take this value. Its route or site: directly. In it Ge40 is bonded to H74, Ge31, Ge50 and Ge49; Ge46 is bonded to F73, Cl64, Ge39 and Ge37; F73 is bonded to Ge46; H74 is bonded to Ge40.", "eV": {"r²SCAN+rVV10": 0.78, "HSE06-D3(BJ)": 1.03, "rev-vdW-DF2": 0.88, "RPBE": 1.52}, "agreement": "The slab's 3 methods with dispersion agree on the sign, and span 0.25 eV, or 32% of r²SCAN+rVV10's value. RPBE, without dispersion, has the same sign as r²SCAN+rVV10."}], "rate_constants": {"about": "log₁₀ of rates in s⁻¹ over one saddle at one site, by harmonic transition-state theory. Each takes its method's energies, and r²SCAN+rVV10's quantum vibrations of the atoms that the zero-point terms cover, with those under 50 cm⁻¹ raised to that. The spread is that of the methods with dispersion. It isn't the whole error, since tunnelling, other paths, anharmonic motion and the other atoms' entropy are left out. None is given where a barrier is too low for the theory, or from a molecule that the method binds by under 3kT. They haven't been checked against measurements, and aren't rates of growth or etching.", "tables": [{"of": "From the gas over the saddle. It's for a free site and an ideal gas at 1 Torr, and holds while adsorbed molecules mostly desorb again. None is given where they would mostly fill the site.", "rates": [{"celsius": 25, "log10_per_second": {"r²SCAN+rVV10": -32.4, "HSE06-D3(BJ)": -37.3, "rev-vdW-DF2": -32.2, "RPBE": -43.6, "ωB97M-V on a cluster": -37.5}, "spread_in_decades": 5.3}, {"celsius": 250, "log10_per_second": {"r²SCAN+rVV10": -17.4, "HSE06-D3(BJ)": -20.2, "rev-vdW-DF2": -17.3, "RPBE": -23.8, "ωB97M-V on a cluster": -20.4}, "spread_in_decades": 3.1}, {"celsius": 600, "log10_per_second": {"r²SCAN+rVV10": -9.4, "HSE06-D3(BJ)": -11.0, "rev-vdW-DF2": -9.3, "RPBE": -13.2, "ωB97M-V on a cluster": -11.1}, "spread_in_decades": 1.8}]}, {"of": "From the path's start over the saddle. The molecule can desorb instead, so this doesn't rank gases by how readily they react.", "rates": [{"celsius": 25, "log10_per_second": {"r²SCAN+rVV10": -26.4, "HSE06-D3(BJ)": -30.7, "rev-vdW-DF2": -25.5, "RPBE": null, "ωB97M-V on a cluster": -30.8}, "spread_in_decades": 5.3}, {"celsius": 250, "log10_per_second": {"r²SCAN+rVV10": -10.5, "HSE06-D3(BJ)": null, "rev-vdW-DF2": null, "RPBE": null, "ωB97M-V on a cluster": null}}]}, {"of": "Backwards from the path's end over the saddle.", "rates": [{"celsius": 25, "log10_per_second": {"r²SCAN+rVV10": -7.1, "HSE06-D3(BJ)": -7.8, "rev-vdW-DF2": -6.3, "RPBE": -8.4, "ωB97M-V on a cluster": -10.8}, "spread_in_decades": 4.5}, {"celsius": 250, "log10_per_second": {"r²SCAN+rVV10": 1.5, "HSE06-D3(BJ)": 1.1, "rev-vdW-DF2": 1.9, "RPBE": 0.8, "ωB97M-V on a cluster": -0.6}, "spread_in_decades": 2.5}, {"celsius": 600, "log10_per_second": {"r²SCAN+rVV10": 6.1, "HSE06-D3(BJ)": 5.9, "rev-vdW-DF2": 6.4, "RPBE": 5.7, "ωB97M-V on a cluster": 4.9}, "spread_in_decades": 1.5}]}]}, "states": {"about": "All of these are r²SCAN+rVV10's, unless a key names another method. An atom's number is its place in the cell, and a bonded neighbour is any atom within about 1.3 times the sum of the covalent radii, which at a saddle can be a mere contact. Energies count from the surface before the step, with any arriving gas far away. An imaginary wavenumber is from DFT's curvature along a direction that the optimiser's model gave, so its size is roughly a lower limit. Stiff vibrations are the harmonic ones above 1300 cm⁻¹, of the atoms around the reacting bonds alone. A slab's gap and edges are those of the whole thin slab at its k-points, surface states and underside included, so they aren't the material's own. Those points omit Γ, so they can overstate even the slab's gap, and serve only to compare states. Where a molecule has no bound empty level, its LUMO is a state of its box. The dipole is the whole cell's, and is positive where its positive end is on top. Bader's charges are left out where their basins were doubtful, and on a slab with covalent bonds between like atoms, where their signs can mislead. Hirshfeld's are on another scale, and are usually several times smaller. ", "in_order": [{"state": "the surface before the step", "is": "a minimum", "lengths_Å": {"Ge46–Ge40": 2.44}, "bonded_neighbours_Å": {"Ge40": "Ge46 2.44, Ge50 2.44, Ge49 2.44, Ge31 2.45", "Ge46": "Cl64 2.16, Ge40 2.44, Ge39 2.44, Ge37 2.44"}, "hirshfeld_charges_e": {"Ge40": -0.01, "Ge46": 0.11}, "gap_eV": {"r²SCAN+rVV10": 1.37, "HSE06-D3(BJ)": 1.72}, "band_edges_from_the_vacuum_eV": {"r²SCAN+rVV10": {"highest_filled": -6.27, "lowest_empty": -4.91}, "HSE06-D3(BJ)": {"highest_filled": -6.54, "lowest_empty": -4.82}}, "dipole_e_Å": -1.18}, {"state": "the arriving gas", "is": "a molecule of HF", "lengths_Å": {"F73–H74": 0.92}, "stiff_vibrations_per_cm": [4055], "bonded_neighbours_Å": {"F73": "H74 0.92", "H74": "F73 0.92"}, "hirshfeld_charges_e": {"F73": -0.22, "H74": 0.22}, "homo_lumo_gap_eV": {"r²SCAN+rVV10": 9.72, "HSE06-D3(BJ)": 10.73}}, {"state": "the path's start", "is": "a minimum", "energy_eV": -0.17, "lengths_Å": {"Ge46–F73": 5.05, "Ge40–H74": 4.4, "F73–H74": 0.93, "Ge46–Ge40": 2.43}, "stiff_vibrations_per_cm": [3937], "bonded_neighbours_Å": {"Ge40": "Ge46 2.43, Ge50 2.43, Ge49 2.44, Ge31 2.45", "Ge46": "Cl64 2.16, Ge40 2.43, Ge39 2.43, Ge37 2.44", "F73": "H74 0.93", "H74": "F73 0.93"}, "hirshfeld_charges_e": {"Ge40": -0.01, "Ge46": 0.11, "F73": -0.23, "H74": 0.13}, "gap_eV": {"r²SCAN+rVV10": 1.37, "HSE06-D3(BJ)": 1.72}, "dipole_e_Å": -1.5}, {"state": "the saddle", "is": "a saddle", "energy_eV": 2.15, "lengths_Å": {"Ge46–F73": 1.91, "Ge40–H74": 1.73, "F73–H74": 1.17, "Ge46–Ge40": 3.17}, "angles_deg": {"H74–F73–Ge46": 83, "Ge40–Ge46–F73": 64, "F73–H74–Ge40": 175, "Ge46–Ge40–H74": 38}, "imaginary_wavenumber_per_cm": 650, "stiff_vibrations_per_cm": [1339], "bonded_neighbours_Å": {"Ge40": "H74 1.73, Ge31 2.41, Ge50 2.42, Ge49 2.42", "Ge46": "F73 1.91, Cl64 2.15, Ge39 2.44, Ge37 2.44", "F73": "H74 1.17, Ge46 1.91", "H74": "F73 1.17, Ge40 1.73"}, "hirshfeld_charges_e": {"Ge40": -0.06, "Ge46": 0.23, "F73": -0.11, "H74": 0.03}, "gap_eV": {"r²SCAN+rVV10": 1.27, "HSE06-D3(BJ)": 1.63}, "dipole_e_Å": -1.19}, {"state": "the path's end", "is": "a minimum", "energy_eV": 0.91, "lengths_Å": {"Ge46–F73": 1.76, "Ge40–H74": 1.55, "F73–H74": 2.36, "Ge46–Ge40": 3.34}, "stiff_vibrations_per_cm": [1974], "bonded_neighbours_Å": {"Ge40": "H74 1.55, Ge31 2.40, Ge50 2.42, Ge49 2.42", "Ge46": "F73 1.76, Cl64 2.14, Ge39 2.47, Ge37 2.47", "F73": "Ge46 1.76", "H74": "Ge40 1.55"}, "hirshfeld_charges_e": {"Ge40": 0.05, "Ge46": 0.27, "F73": -0.2, "H74": -0.09}, "gap_eV": {"r²SCAN+rVV10": 1.42, "HSE06-D3(BJ)": 1.78}, "dipole_e_Å": -1.2}]}, "structures": {"about": "Positions in Å of the reacting groups and the atoms that hold them, with the vacuum along +z. The minima and saddles are r²SCAN+rVV10's. The slab is periodic in its plane, so two bonded atoms may be printed a cell apart.", "the path's start": "Ge31 6.00 8.09 11.61; Ge37 2.00 8.09 14.07; Ge39 3.99 4.62 14.07; Ge40 5.99 8.09 14.06; Ge46 4.00 6.93 14.84; Ge49 8.00 6.93 14.83; Ge50 6.00 10.39 14.85; Cl64 4.04 6.94 17.00; F73 6.05 8.05 19.32; H74 6.31 7.90 18.45", "the saddle": "Ge31 5.98 8.07 11.57; Ge37 1.95 8.13 14.15; Ge39 4.00 4.54 14.15; Ge40 5.97 8.06 13.98; Ge46 3.48 6.61 15.30; Ge49 8.01 7.01 14.74; Ge50 6.07 10.35 14.75; Cl64 2.42 6.00 17.08; F73 4.79 7.31 16.51; H74 5.32 7.63 15.52", "the path's end": "Ge31 6.10 8.14 11.47; Ge37 1.91 8.04 14.21; Ge39 3.92 4.55 14.22; Ge40 6.03 8.09 13.87; Ge46 3.50 6.63 15.48; Ge49 7.90 6.87 14.81; Ge50 5.91 10.32 14.81; Cl64 2.64 6.14 17.37; F73 4.91 7.44 16.17; H74 4.69 7.31 13.82"}, "run_times": ["search for the step's paths with the learned potential PET-MAD and D3(BJ) (74 atoms): 1,536 s on 16 vCPUs (AMD EPYC).", "starts for a second search with the learned potential PET-MAD and D3(BJ) (74 atoms): 140 s on 8 vCPUs (AMD EPYC).", "searches for saddles and their ends with a learned potential, and not DFT (74 atoms): 31 s on one shared H100.", "single points on a second search's paths with the learned potential PET-MAD and D3(BJ) (74 atoms): 49 s on 4 vCPUs (AMD EPYC).", "search for the lowest product with the learned potential PET-MAD and D3(BJ) (74 atoms): 145 s on 16 vCPUs (AMD EPYC).", "first guesses at the step's saddles with the learned potential PET-MAD and D3(BJ) (74 atoms): 137 s on 16 vCPUs (AMD EPYC).", "relaxations with a learned potential, and not DFT (74 atoms): 58 s on one shared H100.", "checks of the proposed structures with the learned potential PET-MAD and D3(BJ) (74 atoms): 17 s on 8 vCPUs (AMD EPYC).", "single points of a molecule or a capped cluster in HSE06-D3(BJ), ωB97M-V, r²SCAN+rVV10, in a triple-zeta basis, in PySCF, 4 runs (23 to 25 atoms): 189 to 286 s each on 16 vCPUs (AMD EPYC, Intel Xeon).", "single points of a molecule or a capped cluster in HSE06-D3(BJ), ωB97M-V, r²SCAN+rVV10, in a triple-zeta basis, in PySCF (2 atoms): 10 s on 8 vCPUs (AMD EPYC)."]}